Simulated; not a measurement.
{"formula": "Ca2InBiAs", "space_group": "P2_1/m", "property": "band gap", "method": {"name": "HSE06, without phonons or spin–orbit coupling, but for the values that name the coupling", "program": "dft", "known_error": "In our tests HSE06 closed several narrow gaps, of up to 0.3 eV, and an optical one of 0.75 eV. A zero can also be false where the real crystal has a lower symmetry."}, "structure": {"cell": {"a": 8.426, "b": 4.426, "c": 8.388, "beta": 116.19}, "sites": [["Ca", "2e", 0.0493, 0.25, 0.3384], ["Ca", "2e", 0.5623, 0.25, 0.701], ["In", "2e", 0.6192, 0.25, 0.0944], ["Bi", "2e", 0.1488, 0.25, 0.9903], ["As", "2e", 0.7212, 0.25, 0.4443]], "relaxed_in": "r²SCAN+rVV10", "starting_structure": "a calculated one from the Alexandria database"}, "values": {"band_gap_eV": 0.0, "band_gap_with_spin_orbit_eV": 0.0}, "ground_state": {"method": "r²SCAN+rVV10", "program": "dft", "energy_above_hull_meV_per_atom": 34, "band_gap_eV": 0.0, "band_gap_with_spin_orbit_eV": 0.0, "magnetic_order": "none"}, "notes_on_the_results": {"notes": ["When HSE06 is made self-consistent with spin–orbit coupling, there is still no gap."]}, "run_times": {"this_property": ["HSE06 single point with band energies (10 atoms, 54 k-points, bands at 10 k-points): 31 s on 16 vCPUs (AMD EPYC).", "r²SCAN+SOC single point with band energies (10 atoms, 96 k-points, with a search for the band edges over many further k-points): 61 s on 16 vCPUs (AMD EPYC).", "HSE06+SOC single point with band energies (10 atoms, 54 k-points, bands at 3 k-points): 2.1 min on 32 vCPUs (AMD EPYC).", "r²SCAN single point (10 atoms, 32 k-points): 10 s on 4 vCPUs (AMD EPYC).", "r²SCAN single point (10 atoms, 336 k-points): 12 s on 16 vCPUs (AMD EPYC).", "r²SCAN single point with band energies (10 atoms, 168 k-points, bands at 258 k-points): 15 s on 16 vCPUs (AMD EPYC).", "Together these used 1.7 vCPU-hours."]}}